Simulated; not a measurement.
{"formula": "BN", "space_group": "P6_3/mmc", "property": "point defect", "of": {"defect": "Cl on N's site"}, "method": {"name": "DD-RSH-CAM supercell at one k-point, with the atoms relaxed from where r²SCAN+rVV10 left them after a search in PBEsol, and corrected for its size", "program": "VASP 6.6.1, with our DFT code for the band gap and the permittivities, and pydefect 0.10.1 for the correction", "known_error": "This sort of defect wasn't checked systematically, but donors' levels deeper than 0.1 eV were 0.4 eV from measured ones on average, and anion vacancies' 0.2 eV; those tests had no relaxation in the hybrid. This method failed a later check on impurities of many sorts, though it would have passed without the cases in Ge. It missed 6 of 24 measured levels, and we allowed at most a fifth. With each missed one put at a band edge, it was off by 19% of the gap on average, and a guess of mid-gap by 28%. That leaves out 82 more, which it hadn't settled or hadn't been run for. Of the 17 in hosts other than Ge it missed 3, and was off by 14%, against that guess's 25%."}, "notes": ["Charges from +2 to −2 were calculated, in a supercell of 96 atoms whose images lie 9.9 Å apart. There, at one mean-value k-point, away from Γ, VASP relaxed 14 defect structures with PBEsol, and then, with r²SCAN+rVV10, the best at each charge that the defect held. A relaxation stops, often at its first step in the second functional, once it is predicted to gain under 4 meV more in the first or 8 meV in the second, and that gain is counted. One that runs out of steps may have up to 50 meV left. The size correction (after Kumagai and Oba) uses a static permittivity of 3.2 to 6.3 by axis.", "Only the nearest neighbours are listed, so longer bonds may be left out.", "The remaining notes are on the crystal's structure and ground state.", "The gap in r²SCAN+rVV10 is typically 20 to 30% too narrow, by our tests."], "caution": "Some of these results are doubtful; see the notes after them.", "values": {"stable_charges": null, "transition_levels": null}, "structure": {"cell": {"a": 2.501, "c": 6.526}, "sites": [["B", "2c", "1/3", "2/3", 0.25], ["N", "2d", "1/3", "2/3", 0.75]], "relaxed_in": "r²SCAN+rVV10", "starting_structure": "a measured one from the Crystallography Open Database"}, "ground_state": {"method": "r²SCAN+rVV10", "program": "our DFT code", "energy_above_hull_meV_per_atom": 0, "magnetic_order": "none"}, "notes_on_the_results": {"notes": ["The defect's levels aren't settled, since at a charge of −2 the whole cell rearranged. Started from the same rearrangement, the perfect supercell gains nothing that matters in PBEsol, so the rearrangement is the defect's own, and reaches too far for this cell. The study goes on without counting those runs of the defect, so none of the numbers below is settled. That leaves no calculated state at a charge of −2, though one there may be stable. It may lie far lower, so any formation energy below may be far too high, and any charge beyond those that were calculated is a guess.", "VASP then relaxed the perfect cell and five of the defect's structures in DD-RSH-CAM, on the same lattice but without dispersion forces. The perfect cell's atoms hardly moved. The valence-band top is the perfect cell's highest level, moved by r²SCAN's step from its k-point to the true top, and the gap of 6.7 eV is DD-RSH-CAM's by our DFT code. DD-RSH-CAM's share of exact exchange falls from 100% at short range to 26% at long range, which is the inverse of the crystal's electronic permittivity, and is half way between at 0.3 Å.", "As the Fermi level rises through the gap, the defect's charge goes from +2 to +1, then 0, then −1. (+2/+1) lies 2.91 eV above the valence-band top and 3.82 eV below the conduction-band bottom. (+1/0) lies 3.19 eV above the valence-band top and 3.55 eV below the conduction-band bottom. (0/−1) lies 5.91 eV above the valence-band top and 0.82 eV below the conduction-band bottom.", "Counting from the valence-band top, the study from r²SCAN+rVV10's energies, in HSE06's gap of 5.5 eV, has (+2/0) at 2.12 eV; (0/−1) at 4.96 eV. That puts (+2/0) 3.40 eV and (0/−1) 0.56 eV below HSE06's conduction-band bottom.", "At a charge of +2, it has 3 B at 1.86 Å, where N had 3 B at 1.44 Å, and lies 0.7 Å off the site. At a charge of +1, with one unpaired electron and 65% of the atoms' spin on one B, it has 3 B at 1.84 to 2.24 Å, where N had 3 B at 1.44 Å, and lies 1.0 Å off the site. At a charge of 0, it has 1 B at 1.81 Å, where N had 3 B at 1.44 Å (of which 2 B are now 2.35 Å away), and lies 1.4 Å off the site. At a charge of −1, with one unpaired electron and 66% of the atoms' spin on three B, it has 1 B at 1.77 Å, where N had 3 B at 1.44 Å (of which 2 B are now 2.64 Å away), and lies 1.8 Å off the site.", "The defect's own relaxation in DD-RSH-CAM gained 0.03 eV at +2, 0.27 eV at +1, 0.06 eV at 0 and 0.10 eV at −1.", "At a charge of +1 the defect can capture an electron from the conduction-band bottom, which frees 3.55 eV. Its luminescence isn't settled, since its levels aren't, so these numbers are only for information. The atoms then move, by 4.3 amu^½ Å in mass-weighted distance, and give 1.64 eV to phonons, so the emission peaks at 1.91 eV. Of that relaxation, 0.13 eV is the correction for the cell's size, mostly for the ions' polarisation beyond it. The motion and its forces are only those within the cell. By the forces that set off that motion, the phonons' mean energy is 61 meV, and so the Huang–Rhys factor is 27. That makes the band 0.74 eV wide at half its height in the cold, and 0.82 eV at 300 K. The two states' parabolas cross 0.55 eV up, which is the classical barrier to capture without light. Any error in DD-RSH-CAM's gap passes into these energies.", "At a charge of 0 and −2 at least one starting structure didn't settle, or rearranged the whole cell, and is left out.", "These further numbers aren't settled. A state at a charge of −2 isn't counted, since the whole cell rearranged before the hybrid's own relaxation. If it is counted, then by DD-RSH-CAM's own states, at +2, +1, 0, −1 and −2, (0/−2) lies 1.11 eV below the conduction-band bottom.", "No functional gave this defect settled charges or levels, so there are none to compare."]}, "run_times": {"this_property": ["Our DFT code, r²SCAN DFPT permittivity and Born charges with their ground state (4 atoms, 324 k-points, further k-points of its own for the field's response): 16 s on 4 vCPUs (Intel Xeon).", "Our DFT code, RPA@r²SCAN dielectric matrix at one q-point with its ground state (4 atoms, 18 k-points, 317 empty bands, 150 eV screening cutoff): 2 s on 4 vCPUs (AMD EPYC).", "Our DFT code, DD-RSH-CAM single point (4 atoms, 192 k-points): 3 s on 16 vCPUs (AMD EPYC).", "Our DFT code, DD-RSH-CAM's screened stand-in single point with band energies (4 atoms, 192 k-points, bands at 6 k-points): 11 s on 16 vCPUs (AMD EPYC).", "Our DFT code, r²SCAN single point, 2 runs (4 atoms): 3 s (324 k-points) and 7 s (1,350 k-points) on 4 vCPUs.", "Our DFT code, r²SCAN single point with band energies, 4 runs (4 atoms): from 2 s (720 k-points, bands at 4 k-points) to 4 s (324 k-points, bands at 140 k-points) on 4 vCPUs, summing to 12 s.", "Our DFT code, HSE06 single point with band energies (4 atoms, 192 k-points, bands at 6 k-points): 12 s on 16 vCPUs (AMD EPYC).", "Our DFT code, r²SCAN DFPT Γ-point phonons, permittivity and Born charges with their ground state (4 atoms, 324 k-points, further k-points of its own for the field's response): 8 s on 4 vCPUs (Intel Xeon 6975P-C).", "pydefect, finite-size charge corrections, 20 runs: 2 to 4 s each on 4 vCPUs, summing to 45 s.", "Its runs, timed or not, include those on the perfect crystal, and the semilocal search for the defect's structures."]}}